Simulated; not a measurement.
{"formula": "K2FeGe3Se8", "space_group": "P2_1", "property": "relaxed structure and ground state", "method": {"name": "PBEsol", "program": "dft", "in_general": "The crystal is relaxed with density functional theory in a plane-wave PAW code, using PBEsol, a GGA functional, with spin. DFT starts from a learned potential's guess (PET-MAD or PET-OMat) where that lies near the starting structure, and from the starting structure too where the guess goes far. A few collinear magnetic orders are tried wherever a moment survives, and the relaxation keeps the starting symmetry unless such an order lowers it. All this is at 0 K, for perfectly ordered crystals, without zero-point energy, spin–orbit coupling, a Hubbard U or long-range dispersion forces.", "caveats": ["The ground state's runs didn't search the filling of the open d or f shell, so a state of lower energy, perhaps with a gap, may have been missed."]}, "structure": {"cell": {"a": 7.392, "b": 12.136, "c": 17.434, "beta": 95.85}, "sites": [["K", "2a", 0.2201, 0, 0.0798], ["K", "2a", 0.2426, 0.6215, 0.5771], ["K", "2a", 0.2542, 0.6781, 0.2044], ["K", "2a", 0.2502, 0.953, 0.6971], ["Fe", "2a", 0.006, 0.3164, 0.0907], ["Fe", "2a", 0.4543, 0.8183, 0.3923], ["Ge", "2a", 0.0347, 0.2973, 0.5983], ["Ge", "2a", 0.2482, 0.267, 0.9268], ["Ge", "2a", 0.2657, 0.244, 0.2647], ["Ge", "2a", 0.272, 0.3605, 0.4286], ["Ge", "2a", 0.3046, 0.3868, 0.7686], ["Ge", "2a", 0.4831, 0.8327, 0.8944], ["Se", "2a", 0.0137, 0.8965, 0.5241], ["Se", "2a", 0.0173, 0.1746, 0.1869], ["Se", "2a", 0.0381, 0.7268, 0.0333], ["Se", "2a", 0.0411, 0.4486, 0.6895], ["Se", "2a", 0.2231, 0.6838, 0.3936], ["Se", "2a", 0.2228, 0.9473, 0.8928], ["Se", "2a", 0.2316, 0.4347, 0.2992], ["Se", "2a", 0.248, 0.4403, 0.0965], ["Se", "2a", 0.2692, 0.1945, 0.7987], ["Se", "2a", 0.2894, 0.4578, 0.897], ["Se", "2a", 0.2966, 0.1704, 0.3939], ["Se", "2a", 0.3065, 0.1928, 0.6015], ["Se", "2a", 0.4121, 0.9253, 0.2749], ["Se", "2a", 0.4414, 0.7172, 0.7792], ["Se", "2a", 0.4752, 0.9398, 0.5021], ["Se", "2a", 0.5036, 0.1942, 0.005]], "relaxed_in": "PBEsol", "starting_structure": "a calculated one from the Materials Project", "before_relaxation": {"space_group": "P2_1", "cell": {"a": 7.582, "b": 12.625, "c": 17.846, "beta": 95.96}, "sites": [["K", "2a", 0.2229, 0, 0.0796], ["K", "2a", 0.2371, 0.6272, 0.5769], ["K", "2a", 0.2416, 0.6771, 0.2055], ["K", "2a", 0.258, 0.961, 0.6949], ["Fe", "2a", 0.0072, 0.3177, 0.0915], ["Fe", "2a", 0.4475, 0.8212, 0.3933], ["Ge", "2a", 0.0466, 0.2978, 0.5969], ["Ge", "2a", 0.2521, 0.2724, 0.9267], ["Ge", "2a", 0.2663, 0.2475, 0.2649], ["Ge", "2a", 0.2718, 0.3609, 0.4273], ["Ge", "2a", 0.3112, 0.3852, 0.7688], ["Ge", "2a", 0.4876, 0.8374, 0.8935], ["Se", "2a", 0.0084, 0.8927, 0.5247], ["Se", "2a", 0.0278, 0.1772, 0.1863], ["Se", "2a", 0.0289, 0.7333, 0.034], ["Se", "2a", 0.0569, 0.4449, 0.6875], ["Se", "2a", 0.2132, 0.6924, 0.3937], ["Se", "2a", 0.2235, 0.943, 0.8922], ["Se", "2a", 0.2246, 0.4322, 0.2998], ["Se", "2a", 0.2452, 0.4403, 0.0973], ["Se", "2a", 0.2774, 0.1991, 0.8014], ["Se", "2a", 0.2897, 0.4571, 0.894], ["Se", "2a", 0.2993, 0.1762, 0.3925], ["Se", "2a", 0.3161, 0.1976, 0.6], ["Se", "2a", 0.4106, 0.922, 0.2736], ["Se", "2a", 0.4441, 0.7281, 0.7779], ["Se", "2a", 0.4829, 0.9402, 0.5033], ["Se", "2a", 0.4987, 0.2022, 0.0069]]}}, "values": {"volume_Å3_per_atom": 27.78, "density_g_per_cm3": 4.2, "formation_energy_eV_per_atom": -0.495, "band_gap_eV": 0.0, "magnetic_order": "antiferromagnetic", "net_spin_moment_μB_per_formula_unit": 0.0, "largest_atomic_spin_moment_μB": 3.02}, "notes_on_the_results": {"notes": ["Relaxed K₂FeGe₃Se₈: space group P2_1, 56 atoms in the primitive cell, 27.78 Å³ per atom, 4.20 g/cm³", "Neighbours: K1 has 8 Se at 3.29 to 3.86 Å [1 more Se at 4.24 Å]. K2 has 9 Se at 3.28 to 4.18 Å and 2 Ge at 4.10 and 4.11 Å [1 more Se at 4.48 Å]. K3 has 7 Se at 3.29 to 3.87 Å and 1 Fe at 3.85 Å [1 more Se at 4.23 Å]. K4 has 8 Se at 3.40 to 3.94 Å [1 more Se at 4.50 Å]. Fe1 and Fe2 have 4 Se at 2.33 to 2.42 Å [FeSe₄ tetrahedron, angles 95 to 117°]. Ge1, Ge2, Ge3, Ge4, Ge5 and Ge6 have 4 Se at 2.33 to 2.44 Å [GeSe₄ tetrahedron, angles 97 to 117°]. Se1, Se7 and Se9 have 2 Ge at 2.38 to 2.44 Å (82 to 99° apart) and 3 K at 3.40 to 3.87 Å. Se2, Se8 and Se12 have 1 Ge at 2.33 to 2.37 Å, 1 Fe at 2.33 to 2.40 Å (Ge–Se–Fe 97 to 107°) and 1 K at 3.29 to 3.44 Å. Se3 has 1 Ge at 2.35 Å, 1 Fe at 2.41 Å (Ge–Se–Fe 97°) and 3 K (1 at 3.29, 1 at 3.64 and 1 at 3.79 Å). Se4 and Se16 have 2 Ge at 2.38 to 2.43 Å (96 to 97° apart) and 1 K at 3.32 to 3.49 Å. Se5, Se6 and Se13 have 1 Fe at 2.36 to 2.42 Å, 1 Ge at 2.35 to 2.37 Å (Fe–Se–Ge 97 to 101°) and 2 K at 3.28 to 3.66 Å. Se10 has 2 Ge at 2.40 and 2.41 Å (83° apart) and 2 K at 3.64 and 3.86 Å. Se11 and Se14 have 2 Ge at 2.39 to 2.44 Å (83 to 98° apart) and 2 K (1 at 3.44 and 1 at 3.86 to 4.11 Å). Se15 has 1 Ge at 2.33 Å, 1 Fe at 2.41 Å (Ge–Se–Fe 98°) and 2 K at 3.42 and 3.94 Å. The shortest Ge–Ge distance is 3.18 Å, Fe–Ge 3.53 Å and K–Ge 3.96 Å.", "DFT ends in this structure both from the starting structure and from a learned potential's guess.", "Formation energy: −0.495 eV per atom, from bcc K (space group Im-3m), hcp Fe (space group P6_3/mmc, antiferromagnetic in PBEsol, unlike the real metal; PBEsol puts this form 37 meV per atom lower than bcc Fe), Ge (space group Fd-3m) and trigonal Se (space group P3_121).", "Magnetism: undecided, since the lowest states are too close to rank with confidence. One has a net moment of 2.0 μB per formula unit, and the results here are for another, which is antiferromagnetic, with no net moment. Spins are parallel out to 6.84 Å, and opposed in all of the Fe2–Fe2 pairs at 7.13 Å and in none of the Fe1–Fe1 pairs at 7.39 Å. The moments within atomic spheres, whose radii are about 0.4 of each atom's shortest bond and so grow with it, are Fe1 ±3.02, Fe2 ±3.01, Se2 ±0.06, Se3 ±0.06, Se5 ±0.05, Se6 ±0.06, Se8 ±0.07, Se12 ±0.07, Se13 ±0.05, Se15 ±0.06 μB. With these spins parallel, the net moment is 4.00 μB per formula unit, which counts the spin outside the spheres too.", "This is the lowest state found from 23 collinear starts. On the structure relaxed from parallel spins, rougher runs with fewer k-points give the states these energies in meV per Fe, by the share of pairs that are opposed: this order (none of Fe1–Fe1 at 6.84 Å, all of Fe2–Fe2 at 7.13 Å and all of Fe1–Fe2 at 8.46 Å), −9.3; all of Fe1–Fe1 at 6.84 Å, all of Fe2–Fe2 at 7.13 Å and none of Fe1–Fe2 at 8.46 Å, −8.7; none of Fe1–Fe1 at 6.84 Å, none of Fe2–Fe2 at 7.13 Å and all of Fe1–Fe2 at 8.46 Å, −7.5; parallel, 0. With the full k-points, and relaxed only where that promised a gain, this state lies 8.9 meV per Fe below parallel spins. Relaxing this order promised next to no gain, so its structure is the one to which the parallel start relaxed. The list leaves out further states, from −6.2 up.", "Band gap (PBEsol): none, or under 0.05 eV, as the valence and conduction bands touch or nearly do. They are at most 0.01 eV apart, and the search goes no further. The density of states at the Fermi level, averaged over about 0.1 eV, is 0.16 per eV per atom."]}, "run_times": {"this_calculation": ["The learned potential PET-OMat, first guess at the structure, which DFT may not use (56 atoms): 21 s on 4 vCPUs (AMD EPYC).", "PBEsol single point, 33 runs: from 45 s (56 atoms, 30 k-points, light settings) to 10 min (112 atoms, 15 k-points, spin-polarised, light settings) on 16 vCPUs, summing to 98 min.", "PBEsol relaxation, 2 runs (56 atoms, spin-polarised, 8 steps): 81 s (6 k-points) and 5.0 min (30 k-points) on 16 vCPUs (AMD EPYC).", "PBEsol single point with band energies, 2 runs (112 atoms, 30 k-points, spin-polarised): 20 min (bands at 26 k-points) and 33 min (bands at 59 k-points) on 16 vCPUs (AMD EPYC).", "Together these used 42 vCPU-hours."]}}